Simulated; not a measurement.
{"formula": "K2NiF6", "space_group": "Fm-3m", "property": "phonon spectrum", "method": {"name": "harmonic phonons by finite displacements in r²SCAN+U", "program": "Our DFT code for the forces and phonopy 4.13 for the interpolation, with our own scripts for the force constants and sums", "known_error": "In our tests of r²SCAN on insulators without moments, the highest optical frequency at Γ, without any longitudinal shift, was typically 1.3% from the measured one (91 crystals) and the entropy at 298 K 1.2% (62), with nine in ten within about 6 and 4%, but one soft polar mode was 30% too low."}, "notes": ["The force constants are from frozen waves at 6 distinct wavevectors, on a superlattice that is at least 16 Å across.", "The LO–TO splitting is from Born charges and ε∞ found by perturbation theory in our DFT code with r²SCAN+U.", "The optical frequencies at Γ are without the shift of the longitudinal modes.", "The sums over the modes are given whether or not the crystal survives to each temperature, and leave out anharmonicity and thermal expansion.", "An instability between the calculated wavevectors could be missed, as could a weak one to a uniform strain.", "The Debye temperature is that of a Debye spectrum with the same mean frequency, and can lie far from the usual one, which rests on the sound waves.", "The dispersion's lines are in the reciprocal axes of the conventional cell, and run from Γ up to the wave that doubles the primitive cell. A point with * is interpolated, which is least sure for the lowest branches, and can make a real mode imaginary. At ζ = 0 the longitudinal modes have their shift for that direction.", "The remaining notes are on the crystal's structure and ground state.", "In a compound of low-spin Fe, Co or Ni without moments, the gap in r²SCAN+U can be too wide as well as too narrow."], "values": {"has_imaginary_modes": false, "highest_frequency_cm-1": 688, "optical_frequencies_at_gamma_cm-1": [83, 83, 83, 127, 127, 127, 129, 129, 129, 259, 259, 259, 307, 307, 307, 354, 354, 354, 525, 525, 577, 656, 656, 656], "highest_longitudinal_frequency_at_gamma_cm-1": 688, "frequencies_at_zone_boundary_cm-1": {"L": [50, 50, 88, 88, 92, 103, 125, 125, 125, 132, 132, 146, 257, 263, 263, 303, 303, 315, 351, 351, 360, 528, 528, 576, 648, 648, 686], "X": [72, 72, 84, 84, 86, 102, 104, 119, 119, 139, 139, 166, 261, 261, 262, 300, 300, 316, 353, 353, 356, 525, 536, 576, 656, 656, 665]}, "dispersion_cm-1": {"(ζ, 0, 0)": {"ζ = 0": [0, 0, 0, 83, 83, 83, 127, 127, 127, 129, 129, 178, 259, 259, 259, 307, 307, 307, 354, 354, 356, 525, 525, 577, 656, 656, 688], "ζ = 1/2": [42, 42, 69, 85, 90, 90, 116, 121, 121, 136, 136, 174, 260, 260, 261, 303, 303, 311, 353, 353, 356, 525, 530, 576, 656, 656, 678], "ζ = 1": [72, 72, 84, 84, 86, 102, 104, 119, 119, 139, 139, 166, 261, 261, 262, 300, 300, 316, 353, 353, 356, 525, 536, 576, 656, 656, 665]}, "(ζ, ζ, 0)": {"ζ = 0": [0, 0, 0, 83, 83, 83, 127, 127, 127, 129, 129, 178, 259, 259, 259, 307, 307, 307, 354, 354, 356, 525, 525, 577, 656, 656, 688], "ζ = 1/2": [51, 63, 86, 87, 90, 92, 118, 119, 126, 132, 136, 159, 259, 261, 263, 303, 307, 308, 351, 354, 358, 528, 529, 576, 648, 658, 679], "ζ = 1": [72, 72, 84, 84, 86, 102, 104, 119, 119, 139, 139, 166, 261, 261, 262, 300, 300, 316, 353, 353, 356, 525, 536, 576, 656, 656, 665]}, "(ζ, ζ, ζ)": {"ζ = 0": [0, 0, 0, 83, 83, 83, 127, 127, 127, 129, 129, 178, 259, 259, 259, 307, 307, 307, 354, 354, 356, 525, 525, 577, 656, 656, 688], "ζ = 1/4*": [35, 35, 62, 87, 87, 88, 125, 125, 127, 133, 133, 166, 258, 261, 261, 305, 305, 311, 352, 352, 358, 526, 526, 577, 653, 653, 687], "ζ = 1/2": [50, 50, 88, 88, 92, 103, 125, 125, 125, 132, 132, 146, 257, 263, 263, 303, 303, 315, 351, 351, 360, 528, 528, 576, 648, 648, 686]}}, "density_of_states": {"bin_width_cm-1": 40, "percent_of_modes": [1, 7, 19, 15, 2, 0, 11, 11, 11, 0, 0, 0, 0, 7, 4, 0, 10, 1]}, "mean_frequency_cm-1": 283, "mean_frequency_by_element_cm-1": {"K": 123, "Ni": 400, "F": 317}, "debye_temperature_of_the_mean_frequency_K": 543, "widest_gap_cm-1": 165, "branch_groups": [{"branches": 12, "range_cm-1": [0, 178], "kinetic_energy_percent": {"K": 50, "F": 41}}, {"branches": 3, "range_cm-1": [257, 263], "kinetic_energy_percent": {"F": 100}}, {"branches": 3, "range_cm-1": [300, 316], "kinetic_energy_percent": {"F": 100}}, {"branches": 3, "range_cm-1": [351, 360], "kinetic_energy_percent": {"F": 83, "Ni": 17}}, {"branches": 2, "range_cm-1": [525, 536], "kinetic_energy_percent": {"F": 100}}, {"branches": 1, "range_cm-1": [576, 577], "kinetic_energy_percent": {"F": 100}}, {"branches": 3, "range_cm-1": [648, 688], "kinetic_energy_percent": {"F": 53, "Ni": 47}}], "zero_point_energy_meV_per_atom": 52.6, "vibrational_free_energy_meV_per_atom": {"50 K": 52, "100 K": 49, "200 K": 34, "298 K": 11, "600 K": -99, "1000 K": -301}, "vibrational_entropy_J_per_K_mol_atoms": {"50 K": 3.0, "100 K": 8.9, "200 K": 18.9, "298 K": 26.5, "600 K": 42.2, "1000 K": 54.5}, "isochoric_heat_capacity_J_per_K_mol_atoms": {"50 K": 5.7, "100 K": 11.3, "200 K": 17.6, "298 K": 20.6, "600 K": 23.6, "1000 K": 24.4}, "isochoric_specific_heat_at_298_K_J_per_g_K": 0.74, "mean_on_site_force_constant_N_per_m": {"K": 37, "Ni": 794, "F": 151}, "rms_displacement_along_one_axis_at_298_K_Å": {"K": 0.138, "Ni": 0.111, "F": 0.147}, "rms_displacement_along_one_axis_at_0_K_Å": {"K": 0.062, "Ni": 0.043, "F": 0.069}}, "measured": ["Measured: highest zone-centre phonon 658 cm⁻¹ (nu3 Ni-F stretch)."], "structure": {"cell": {"a": 8.041}, "sites": [["K", "8c", 0.25, 0.25, 0.25], ["Ni", "4a", 0, 0, 0], ["F", "24e", 0.221, 0, 0]], "relaxed_in": "r²SCAN+U (U = 2.4 eV on Ni)", "starting_structure": "a calculated one from the Materials Project"}, "ground_state": {"method": "r²SCAN+U", "program": "our DFT code", "energy_above_hull_meV_per_atom": 0, "magnetic_order": "none"}, "repeats": [{"of": "harmonic phonons", "report": ["VASP repeated the harmonic phonons with r²SCAN+U, on our DFT code's structure, at all its wavevectors. The Born charges and ε∞ are our DFT code's.", "Stability of the harmonic phonons in r²SCAN+U: no mode is imaginary at the wavevectors that were calculated, and the interpolation finds none between them, though it can miss a weak instability to a uniform strain.", "At Γ the optical modes are at 82 (×3), 127 (×3), 130 (×3), 258 (×3), 308 (×3), 354 (×3), 528 (×2), 582 and 659 (×3) cm⁻¹. That is without the field of a longitudinal wave, with which the highest is 691 cm⁻¹. No mode elsewhere is higher.", "On the zone's boundary, where a wave doubles the cell, the lowest mode at each point is 51 cm⁻¹ at L and 71 cm⁻¹ at X. The softest has 50% of its kinetic energy on F, 28% on Ni and 22% on K, and moves the atoms mostly across the wavevector.", "Branches, with each element's share of their kinetic energy: 12 from 0 to 178 cm⁻¹ (50% K, 41% F); 3 from 255 to 262 cm⁻¹ (100% F); 3 from 298 to 317 cm⁻¹ (100% F); 3 from 351 to 360 cm⁻¹ (82% F, 17% Ni); 2 from 527 to 540 cm⁻¹ (100% F); 1 from 579 to 582 cm⁻¹ (100% F); 3 from 652 to 691 cm⁻¹ (53% F, 46% Ni). The widest gap between them spans 167 cm⁻¹. The lowest gap runs from 178 to 255 cm⁻¹, and the frequency of its upper edge is 1.43 times that of its lower edge.", "The mean frequency is 283 cm⁻¹. By element it is 123 for K, 401 for Ni and 317 for F. At 298 K the root-mean-square displacement along one axis is 0.138 Å for K, 0.112 Å for Ni and 0.150 Å for F.", "The zero-point energy is 52.6 meV per atom, and the vibrational free energy, with it, is 11 meV per atom at 298 K, −99 at 600 K and −302 at 1000 K. At 298 K the entropy is 26.6 and the heat capacity at constant volume 20.6 J/(K·mol of atoms), which is 83% of 3R. These leave out anharmonicity and thermal expansion.", "For this check both codes moved the atoms by about 0.025 Å, and not the first run's 0.003, so our test by energy that the electrons kept their state is looser. VASP's energy at rest isn't tested, since the codes' energies can't be compared.", "VASP repeated the forces on our DFT code's structure."], "run_times": {"this_calculation": ["Our DFT code, r²SCAN+U single point, 11 runs: from 17 s (9 atoms, 128 k-points) to 36 s (18 atoms, 64 k-points) on 4 vCPUs (AMD EPYC), summing to 5.3 min.", "Our DFT code, r²SCAN+U single point, 11 runs (36 atoms, 32 k-points): 17 to 27 s each on 16 vCPUs (AMD EPYC), summing to 3.9 min.", "phonopy, phonon spectrum and thermal properties from given force constants (9 atoms): 3 s on 4 vCPUs (AMD EPYC)."]}}], "notes_on_the_results": {"notes": ["The zone's boundary is listed only where a wave doubles the cell. The softest mode there has 50% of its kinetic energy on F, 28% on Ni and 22% on K, and moves the atoms mostly across the wavevector."]}, "run_times": {"this_property": ["Our DFT code, r²SCAN+U single point, 12 runs: from 8 s (9 atoms, 128 k-points) to 36 s (18 atoms, 64 k-points) on 4 vCPUs (AMD EPYC), summing to 5.0 min.", "Our DFT code, r²SCAN+U single point, 11 runs (36 atoms, 32 k-points): 18 to 25 s each on 16 vCPUs (AMD EPYC), summing to 4.0 min.", "Our DFT code, r²SCAN+U DFPT permittivity and Born charges with their ground state (9 atoms, 5×5×5 k-mesh, 6×6×6 k-mesh for the field's response in a reduced basis, 10×10×10 k-mesh for the sum of the electric susceptibility): 2.1 min on 4 vCPUs (AMD EPYC).", "phonopy, phonon spectrum and thermal properties from given force constants (9 atoms): 2 s on 4 vCPUs (AMD EPYC).", "phonopy, phonon density of states from given force constants (9 atoms): 2 s on 4 vCPUs (AMD EPYC).", "phonopy, phonon dispersion from given force constants (9 atoms): 2 s on 4 vCPUs (AMD EPYC).", "Together these used 92 vCPU-minutes."]}}